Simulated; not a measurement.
{"formula": "LaAu2Zn4", "space_group": "P4_2/mnm", "property": "electric field gradients and quadrupole couplings", "method": {"name": "r²SCAN", "program": "dft", "known_error": "These runs use's own PAW data, which differ from the ground state's."}, "notes": ["The gradients are for atoms at rest. Vzz is the tensor's principal value of largest size. A coupling is the size of eQVzz/h, for the isotope's tabulated quadrupole moment Q (Stone, IAEA, INDC(NDS)-0833, 2021).", "Spin–orbit coupling is left out, which can move the gradients at and beside Au. In our tests it moved some heavy elements' by next to nothing, and Bi's in Bi₂Se₃ by over half."], "caution": "Some of these results are doubtful; see the notes after them.", "structure": {"cell": {"a": 7.785, "c": 4.289}, "sites": [["La", "2a", 0, 0, 0], ["Au", "4f", 0.2867, 0.2867, 0], ["Zn", "8i", 0.1487, 0.59, 0]], "relaxed_in": "r²SCAN", "starting_structure": "a calculated one from the Alexandria database"}, "values": {"sites": {"La": {"Vzz_1e21_V_per_m2": 6.57, "asymmetry": 0.37, "isotope": "139La", "quadrupole_coupling_size_MHz": 32.7, "highest_NQR_line_MHz": 6.91}, "Au": {"Vzz_1e21_V_per_m2": 21.0, "asymmetry": 0.26, "Vzz_axis": "at right angles to c", "isotope": "197Au", "quadrupole_coupling_size_MHz": 278, "highest_NQR_line_MHz": 140}, "Zn": {"Vzz_1e21_V_per_m2": 3.47, "asymmetry": 0.18, "isotope": "67Zn", "quadrupole_coupling_size_MHz": 10.2, "highest_NQR_line_MHz": 3.05}}}, "ground_state": {"method": "r²SCAN", "program": "dft", "energy_above_hull_meV_per_atom": 15, "magnetic_order": "none"}, "notes_on_the_results": {"notes": ["By Löwdin's projections in the DFT code, Au's d orbitals hold 9.68 electrons, and dxy + dx²−y² − (dxz + dyz)/2 − dz² is +0.01, with z along the axis of Vzz. These counts move charge from anions to cations, so they compare only between sites with like neighbours, and to about 0.03 electron. A positive imbalance makes Vzz more positive, but uneven p orbitals, which aren't counted, often outweigh it.", "The gradient at Au is less sure than the known error says. Those of linear gold(I) were 11 to 38% too small, and those of square-planar gold(III) up to 1.9 mm/s off, most of all where the measured one is near zero.", "At La and Zn, a coarser mesh of k-points may change the gradient by up to a quarter, or by 0.04 × 10²¹ V/m² where it is small."]}, "run_times": {"this_property": ["r²SCAN single point with electric field gradients (14 atoms, 704 k-points): 91 s on 4 vCPUs (Intel Xeon).", "r²SCAN single point with electric field gradients on a coarser k-mesh as a check (14 atoms, 350 k-points): 48 s on 4 vCPUs (Intel Xeon).", "r²SCAN single point (14 atoms, 350 k-points): 47 s on 4 vCPUs (AMD EPYC).", "Together these used 12 vCPU-minutes."]}}